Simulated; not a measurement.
{"formula": "Ni2FeSe4", "space_group": "C2/m", "property": "band gap", "method": {"name": "HSE06, without phonons or spin–orbit coupling", "program": "dft", "known_error": "In our tests HSE06 left no gap in two magnets that are measured to have one of about 1 eV or more."}, "notes": ["The calculation keeps the crystal's symmetry, so it could miss a gap that needs orbitals or charges to order, or atoms to pair.", "The remaining notes are on the crystal's structure and ground state.", "A real form can lie above another if it is made at high pressure or temperature. DFT can also misrank two forms, as r²SCAN puts rutile above anatase, and hcp Co above bcc.", "A non-collinear magnetic order, of which none was calculated, may be lower.", "Without a U, r²SCAN can turn an insulating sulfide or selenide with moments into a metal, as r²SCAN did GaV₄S₈ in our tests, though most such metals had no gap in HSE06 either.", "r²SCAN can give a metal moments that are too large, or that the real one lacks, and can choose the wrong order."], "caution": "The crystal's structure or ground state is in some doubt; see the notes after the results.", "values": {"band_gap_eV": 0.0}, "measured": ["Measured: band gap 0 eV (metallic, no gap)."], "structure": {"cell": {"a": 12.663, "b": 3.611, "c": 6.262, "beta": 119.21}, "sites": [["Ni", "4i", 0.2586, 0, 0.2729], ["Fe", "2a", 0, 0, 0], ["Se", "4i", 0.1264, 0, 0.4553], ["Se", "4i", 0.3645, 0, 0.0294]], "relaxed_in": "r²SCAN", "starting_structure": "a calculated one from the Alexandria database"}, "ground_state": {"method": "r²SCAN", "program": "dft", "energy_above_hull_meV_per_atom": 48, "band_gap_eV": 0.0, "magnetic_order": "ferrimagnetic"}, "notes_on_the_results": {"notes": ["It isn't counted as a half-metal in HSE06: the majority spin has a gap of 1.05 eV, but the Fermi level lies at or beyond its lower edge.", "The remaining notes are on the crystal's structure and ground state.", "The crystal's relaxation moved far from the starting structure.", "The crystal's relaxation began in space group P-1 with 7 atoms in the primitive cell, and ended within 0.03 Å of the higher symmetry of space group C2/m.", "Another structure of this formula, one built by analogy in space group Fd-3m, lies 44 meV per atom below the crystal."]}, "run_times": {"this_property": ["HSE06 single point with band energies, 2 runs (7 atoms, 128 k-points, bands at 11 k-points, spin-polarised): 80 s to 2.1 min each on 16 vCPUs.", "PBEsol+U single point, 6 runs (7 atoms, 24 k-points, spin-polarised): 8 to 12 s each on 4 vCPUs (AMD EPYC), summing to 57 s.", "PBEsol+U search for the lowest filling of the orbitals (7 atoms, 24 k-points, spin-polarised, light settings): 22 s on 4 vCPUs (AMD EPYC).", "Together these used 61 vCPU-minutes."]}}